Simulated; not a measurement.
{"step": "Ir(CH2CHCH2)(CO)3* + H* → Ir(CO)3* + CH3CHCH2*", "covered_by": "H*, 10 in the cell, or 5.5 a nm²", "face": "Ir(211)", "about": "Part of a network of reactions for the thermal atomic layer deposition of Ir on itself. The slab was cut from the crystal at rev-vdW-DF2's lattice (a = 3.859 Å), and is 8.5 Å thick, with its lowest 50% of atoms held. It has (111) terraces three atoms wide, between (100) steps. In rev-vdW-DF2's tests of this slab with Cl, CO and an adatom, a finer k-mesh than the energies' moved an energy of adsorption by up to 0.008 eV (0.4%), a wider cell (where the site was the same) by 0.009 eV (0.5%), and more held layers by 0.02 eV (1.2%), where the percentages are of those energies' mean size.", "method": "Plane-wave PAW DFT in our DFT code. rev-vdW-DF2 made the structures and vibrations, from starts that learned potentials proposed, and r²SCAN+rVV10, optB88-vdW and RPBE are single points on those structures. optB88-vdW is close kin to rev-vdW-DF2, so their agreement shows little. RPBE has no dispersion, so it binds large fragments too weakly, to the slab and to each other. A star marks what is adsorbed. Energies are electronic, with no zero-point energy unless they say so. PET-MAD ran with D3 dispersion. The slab is Ir120, with its lowest 60 atoms held, in a cell of 1.82 nm² by 27.5 Å, with a dipole correction. Its k-mesh is 2×2 shifted for structures and 2×2 shifted for energies, which are extrapolated from a Gaussian smearing of 0.2 eV. Each energy had a search for lower electronic states. rev-vdW-DF2's also tested for a magnet, and the other methods have spin only where it found one. In a bond or a structure the slab's atoms are marked (s) and the layer's (l), and z is from the slab's highest atom under the layer alone. Atoms count as bonded within 1.22 times the sum of their covalent radii plus 0.1 Å, and hollows of different stacking aren't told apart. Wavenumbers are with the slab held still, so by the reduced mass the stretch of a bond to one of its atoms is too low, by up to about half where that atom is much the lighter. The layer is held still too, so the stretch of a heavy atom's bond to one of its light atoms can be several times too low. The layer's copies are spectators, and whatever the equation names is added to them. Every structure has that same count, which stay whole on the slab but are arranged anew, and its energy is taken against the layer alone, as its own search arranged it, which needn't be the lowest way. What is added can squeeze the spectators into the rest of a small cell, which can cost more than on a wide face at this coverage. Only a metal atom that is added, bare or in a complex, may bond to spectators, and not if one of its ligands is their like. Any other bond to one counts as another species, and so as another step. Whether such a layer would form, or last at a process's temperature, isn't tested here. Each reactant and product is at its lowest found, in a cell of its own with the whole layer. But Ir(CH2CHCH2)(CO)3* was sought by landing the free molecule, so a lower form may lie behind a barrier. A path may pass through such a form, and the values still count from the given one.", "the_layer_alone_in_rev-vdW-DF2": {"copies_by_their_bonds": {"H to 2 Ir": 10}}, "search": "The learned potential PET-MAD began 64 scans, tried tops in 80 further arrangements of the spectators, and refined the lowest. DFT tried 2 of its lowest paths, and a lower one may exist. Moves between sites, of the spectators too, are taken to be faster than the step.", "known_errors": ["Against 15 barriers of small molecules on Ru, Rh, Ir and NiAl, derived from measurements (three are those of functionals that match molecular beams, one of them RPBE), the mean absolute error was 0.41 eV (46% of the mean size) in rev-vdW-DF2, 0.50 (55%) in r²SCAN+rVV10, 0.35 (39%) in optB88-vdW and 0.16 (18%) in RPBE. On average rev-vdW-DF2 put the 7 from the gas 0.56 eV (77%) too low, the 5 splittings on the surface 0.29 eV (31%) too low and the 3 recombinations 0.28 eV (22%) too high. In rev-vdW-DF2, 29 differences between them of over 0.2 eV (0.87 on average) were 58% off, and 86% had the right sign. So rev-vdW-DF2 missed our pass mark (0.2 eV and 25%, with differences under 50% off and 85% right in sign). RPBE met it. Trends between faces are barely tested. No measured case had a halogen, a precursor or a large ligand, or was on Mo or a silicide.", "In all 26 whole reactions that were checked against tabulated enthalpies (of metal halides, carbonyls and RuO₄), all four methods put the way from the gaseous precursor to the film too far uphill, by a mean 1.6 to 1.9 eV a molecule (47% to 57% of the mean size). Their spread doesn't show this error, and how it's shared among the steps is unknown.", "That check is of clean faces. Among spectators only two values were checked, water's binding among O on Ru and CO's barrier to burning among O on Rh (with 0.44 of a layer, against the measured 0.5), and the mean absolute error was 0.18 eV (20% of the mean size) in rev-vdW-DF2, 0.33 (37%) in r²SCAN+rVV10, 0.18 (21%) in optB88-vdW and 0.27 (30%) in RPBE. These are too few for a pass.", "A lower arrangement may exist. A fragment that is no step's reactant has seldom had such a start.", "Of 161 random states and tops on covered faces, a search twice as long from another seed found one lower by over 0.1 eV for 29 (18%), by 1.12 eV at most, and only a higher one for 25. It found one for 1 of the 2 that had none.", "In 14 random cases with no spin in the narrower cells, VASP's r²SCAN+rVV10 gave the saddles' heights over their two ends within 0.008 eV of this program's on average (1.0% of their mean size), and 0.04 eV at worst."], "outcome": "On the lowest proposed path DFT couldn't converge this step's saddle, so the barrier is only an estimate, which may be too high or too low. The top is no stationary point: DFT relaxed it with its reacting coordinates held where PET-MAD's path was highest, and with springs on any other bond within the adsorbate that was about to part. ", "in_rev-vdW-DF2": {"apart": {"Ir(CH2CHCH2)(CO)3*": "Ir to 3 Ir; C to 1 Ir (×4)", "H*": "H to 2 Ir"}, "at_the_top": {"bonds_to_the_slab_Å": {"Ir1–Ir(s)": [2.71, 2.74, 2.75], "C2–Ir(s)": [2.19], "C5–Ir(s)": [2.25], "C7–Ir(s)": [2.14], "C10–Ir(s)": [2.06], "C14–Ir(s)": [2.02], "H16–Ir(s)": [1.67]}, "own_bonds_Å": {"C2–C5": 1.43, "C5–C7": 1.48, "Ir1–C10": 1.97, "C10–O11": 1.18, "Ir1–C12": 1.86, "C12–O13": 1.16, "Ir1–C14": 2.05, "C14–O15": 1.18}, "bader_charge_e": -0.38, "bader_charges_e": {"Ir1": 0.37, "C2": -0.09, "C5": -0.06, "C7": -0.11, "C10": 0.81, "O11": -1.08, "C12": 0.9, "O13": -1.09, "C14": 0.8, "O15": -1.07}, "work_function_eV": {"the_layer_alone": 5.71, "with_it": 5.64}, "wavenumbers_cm-1": "41 49 50 63 76 85 94 125 148 176 213 228 352 358 366 381 389 397 407 417 449 456 482 497 510 526 689 749 782 876 910 959 1026 1114 1158 1198 1359 1397 1455 1656 1764 1795 1973 2917 2997 3021 3032 3121", "to_the_nearest_spectators_Å": ["C2–H(l) 2.33", "O11–H(l) 2.47", "O11–H(l) 3.09"]}}, "notes": ["Some of the clean face's values are from a cell of another width.", "The clean face's top is no saddle."], "doubts": ["Some of these results are doubtful; see the notes after them."], "notes_on_the_results": {"doubts": ["In rev-vdW-DF2 4 of 7 starts of Ir(CH2CHCH2)(CO)3* didn't stay as they were. The lowest of those became Ir(CH2CHCH2)(CO)2* + CO*, 0.32 eV below the given state, which may be short-lived.", "On PET-MAD 21 of 56 starts of Ir(CH2CHCH2)(CO)3* broke up, so it may split where it reaches the slab, as most of those starts put it in a ready hole in the layer. Its state is only the lowest that stayed whole.", "In rev-vdW-DF2 2 of 6 starts of Ir(CH2CHCH2)(CO)3* on the clean face didn't stay as they were. The lowest of those became Ir(CH2CHCH2)(CO)* + 2 CO*, 1.50 eV below the given state, which may be short-lived.", "On PET-MAD 45 of 112 starts of Ir(CH2CHCH2)(CO)3* on the clean face broke up, so it may split as it lands. Its state is only the lowest that stayed whole.", "Another path has a saddle in rev-vdW-DF2, at +0.97 eV from this top."]}, "run_times": ["a search for a fragment's layers with the learned potential PET-MAD (163 atoms): 3,599 s on 16 vCPUs (AMD EPYC).", "anneals by molecular dynamics, and relaxations with a learned potential, and not DFT (130 atoms): 64 s on one shared H100.", "relaxations with a learned potential, and not DFT (130 atoms): 1 s on one shared H100.", "rev-vdW-DF2 relaxation of a slab in our DFT code, 4 runs (130 atoms): 131 to 173 s each on 16 vCPUs (AMD EPYC).", "rev-vdW-DF2 single point on a slab in our DFT code, with a search for lower electronic states, 4 runs (130 to 146 atoms): 123 to 797 s each on 16 vCPUs (AMD EPYC, Intel Xeon).", "a search for a fragment's poses with the learned potential PET-MAD (135 atoms): 3,996 s on 16 vCPUs (Intel Xeon).", "a search for a step's saddles with the learned potential PET-MAD, 2 runs (136 to 146 atoms): 8,327 to 9,394 s each on 16 vCPUs (AMD EPYC, Intel Xeon).", "a search for a fragment's poses among spectators with the learned potential PET-MAD (145 atoms): 2,042 s on 16 vCPUs (Intel Xeon).", "rev-vdW-DF2 search for a saddle and its ends in our DFT code, with the learned potential PET-MAD choosing the steps (146 atoms): 14,652 s on 16 vCPUs (AMD EPYC).", "r²SCAN+rVV10 single point on a slab in our DFT code, with a search for lower electronic states, 2 runs (130 to 146 atoms): 235 to 406 s each on 16 vCPUs (AMD EPYC).", "optB88-vdW single point on a slab in our DFT code, with a search for lower electronic states, 2 runs (130 to 146 atoms): 80 to 147 s each on 16 vCPUs (AMD EPYC).", "RPBE single point on a slab in our DFT code, with a search for lower electronic states, 2 runs (130 to 146 atoms): 65 to 99 s each on 16 vCPUs (AMD EPYC).", "rev-vdW-DF2 force constants of an adsorbate by finite differences in our DFT code, 3 runs (146 atoms): 1,424 to 1,804 s each on 16 vCPUs (AMD EPYC)."]}